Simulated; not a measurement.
{"formula": "BiMgTaO5", "space_group": "Pbca", "property": "electric field gradients and quadrupole couplings", "method": {"name": "r²SCAN", "program": "dft", "known_error": "In our tests on 74 crystals, 83 quadrupole couplings of various elements lay typically 10% from the measured ones, and within 25% four times in five, though small ones can be far off."}, "notes": ["The gradients are for atoms at rest. Vzz is the tensor's principal value of largest size. A coupling is the size of eQVzz/h, for the isotope's tabulated quadrupole moment Q (Stone, IAEA, INDC(NDS)-0833, 2021, and for Bi arXiv:2503.19488). A site's number counts its element's sites in the structure's order. The gradients are calculated with harder PAW data than usual, which can change the gradients at elements other than Bi by about a tenth.", "Spin–orbit coupling is left out, which can move the gradients at and beside Bi and Ta. In our tests it moved some heavy elements' by next to nothing, and Bi's in Bi₂Se₃ by over half.", "The remaining notes are on the crystal's structure and ground state.", "With spin–orbit coupling a gap in r²SCAN is usually too narrow, so it needn't be nearer the real one than the gap without."], "caution": "Some of these results are doubtful; see the notes after them.", "structure": {"cell": {"a": 5.299, "b": 15.627, "c": 9.892}, "sites": [["Bi", "8c", 0.0732, 0.249, 0.1355], ["Mg", "8c", 0.0141, 0.0828, 0.3478], ["Ta", "8c", 0.0708, 0.0638, 0.8832], ["O", "8c", 0.0487, 0.6726, 0.6928], ["O", "8c", 0.1778, 0.5509, 0.4757], ["O", "8c", 0.1876, 0.6219, 0.989], ["O", "8c", 0.2219, 0.6698, 0.273], ["O", "8c", 0.2285, 0.5081, 0.7385]], "relaxed_in": "r²SCAN", "starting_structure": "a calculated one from the Alexandria database"}, "values": {"sites": {"Bi": {"Vzz_1e21_V_per_m2": -57.5, "asymmetry": 0.34, "Vzz_axis": "at 35° to its shortest bond (to O)", "isotope": "209Bi", "quadrupole_coupling_size_MHz": 587, "highest_NQR_line_MHz": 96.8}, "Mg": {"Vzz_1e21_V_per_m2": -1.44, "asymmetry": 0.4, "isotope": "25Mg", "quadrupole_coupling_size_MHz": 6.94, "highest_NQR_line_MHz": 2.02}, "Ta": {"Vzz_1e21_V_per_m2": -11.5, "asymmetry": 0.75, "isotope": "181Ta", "quadrupole_coupling_size_MHz": 883, "highest_NQR_line_MHz": 178}, "O1": {"Vzz_1e21_V_per_m2": -5.52, "asymmetry": 0.86, "isotope": "17O", "quadrupole_coupling_size_MHz": 3.42, "highest_NQR_line_MHz": 0.924}, "O2": {"Vzz_1e21_V_per_m2": -2.28, "asymmetry": 0.18, "isotope": "17O", "quadrupole_coupling_size_MHz": 1.41, "highest_NQR_line_MHz": 0.421}, "O3": {"Vzz_1e21_V_per_m2": 0.9, "asymmetry": 0.28, "isotope": "17O", "quadrupole_coupling_size_MHz": 0.558, "highest_NQR_line_MHz": 0.165}, "O4": {"Vzz_1e21_V_per_m2": -5.3, "asymmetry": 0.81, "isotope": "17O", "quadrupole_coupling_size_MHz": 3.28, "highest_NQR_line_MHz": 0.895}, "O5": {"Vzz_1e21_V_per_m2": 2.72, "asymmetry": 0.39, "isotope": "17O", "quadrupole_coupling_size_MHz": 1.69, "highest_NQR_line_MHz": 0.492}}}, "ground_state": {"method": "r²SCAN", "program": "dft", "energy_above_hull_meV_per_atom": 41, "magnetic_order": "none"}, "notes_on_the_results": {"notes": ["By Löwdin's projections, Bi's p orbital along the axis of Vzz holds 0.68 electrons, and the two across it 0.51 each on average. These counts move charge from anions to cations, so they compare only between sites with like neighbours, and to about 0.03 electron. In our tests an imbalance of under 0.2 electron followed the gradient poorly.", "Where the asymmetry is near 1, Vzz's sign and axis say little.", "The remaining notes are on the crystal's structure and ground state.", "Learned potentials relaxed some other structures of this formula and put them higher, and DFT didn't calculate them, so one may still be lower.", "The ground state's band edges weren't searched for again with spin–orbit coupling, so its gap with that may be too wide.", "Without spin–orbit coupling, a wide gap in r²SCAN of an oxide of Bi is typically within about 10% of the measured edge of absorption."]}, "run_times": {"this_property": ["r²SCAN single point with electric field gradients (64 atoms, 48 k-points, 800 eV cutoff): 73 s on 16 vCPUs (AMD EPYC).", "r²SCAN single point (64 atoms, 48 k-points): 53 s on 16 vCPUs (Intel Xeon).", "Together these used 34 vCPU-minutes."]}}